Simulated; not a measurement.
{"formula": "BaAg3Al5", "space_group": "Cmcm", "property": "relaxed structure and formation energy", "method": {"name": "r²SCAN", "program": "dft", "known_error": "On alloys and other crystals with few anions or none in our tests, it missed measured formation enthalpies by 0.05 eV per atom and volumes by 1.5% on average. Its competing phases and elements may have used any of our builds. Put on one zero, their energies agreed within 0.13 meV per atom in nine of ten, but about one magnetic run in fifty ended in another state."}, "notes": ["A learned potential took the relaxation's first steps, and DFT finished it. No distortion of lower symmetry was looked for, except any that an order of spins or orbitals brings, so the crystal may be unstable against one.", "The hull is built from a list of measured and predicted phases of these elements, in the same method. Most of those were relaxed by a learned potential and then loosely by DFT, which in a few left the potential's cell as it was.", "In our tests the cohesive energies of 22 transition metals missed by 0.4 eV per atom on average, and a compound carries its elements' errors in proportion.", "The states at the Fermi level are averaged over about 0.1 eV.", "A label such as Ag1 counts that element's sites, in the structure's order.", "The formation energy is relative to bcc Ba, fcc Ag and fcc Al.", "Our list of phases has no other structure of this formula, so none was compared."], "structure": {"cell": {"a": 4.261, "b": 13.243, "c": 13.329}, "sites": [["Ba", "4c", 0, 0.162, 0.25], ["Ag", "4c", 0, 0.8772, 0.25], ["Ag", "8f", 0, 0.3861, 0.5425], ["Al", "4a", 0, 0, 0], ["Al", "8f", 0, 0.193, 0.5641], ["Al", "8f", 0, 0.4426, 0.1499]], "relaxed_in": "r²SCAN", "before_relaxation": {"source": "a calculated one from the Alexandria database", "space_group": "Cmcm", "cell": {"a": 4.289, "b": 13.371, "c": 13.432}, "sites": [["Ba", "4c", 0, 0.1607, 0.25], ["Ag", "4c", 0, 0.876, 0.25], ["Ag", "8f", 0, 0.3853, 0.5434], ["Al", "4a", 0, 0, 0], ["Al", "8f", 0, 0.1927, 0.5641], ["Al", "8f", 0, 0.4432, 0.1499]]}}, "values": {"formation_energy_eV_per_atom": -0.195, "energy_above_hull_meV_per_atom": 14, "cohesive_energy_eV_per_atom": 3.37, "band_gap_eV": 0.0, "states_at_fermi_level_per_eV_per_atom": 0.32, "unenhanced_sommerfeld_coefficient_mJ_per_K2_per_mol_of_atoms": 0.75, "density_g_per_cm3": 5.26, "volume_Å3_per_atom": 20.89, "magnetic_order": "none", "dimensions_of_bonding": 3, "is_polar": false, "nearest_neighbours_Å": {"Ag–Al": 2.57, "Ba–Ag": 3.55}, "neighbours": {"Ba": "7 Ag (4 at 3.55, 2 at 3.56 and 1 at 3.77 Å), 14 Al at 3.79 to 4.21 Å and 2 Ba at 4.26 Å", "Ag1": "6 Al (2 at 2.65 and 4 at 2.66 Å) and 3 Ba (2 at 3.56 and 1 at 3.77 Å) [2 more Al at 3.71 Å]", "Ag2": "7 Al at 2.57 to 2.77 Å, 1 Ag at 3.22 Å and 2 Ba at 3.55 Å", "Al1": "4 Ag at 2.67 Å, 6 Al (2 at 2.69 and 4 at 3.02 Å) and 2 Ba at 3.96 Å [2 more Ag at 3.71 Å]", "Al2": "4 Ag (1 at 2.57, 1 at 2.65 and 2 at 2.77 Å), 5 Al (1 at 2.69, 2 at 3.01 and 2 at 3.12 Å) and 2 Ba at 3.79 Å", "Al3": "4 Ag (2 at 2.66, 1 at 2.67 and 1 at 2.68 Å), 5 Al (1 at 2.67, 2 at 3.01 and 2 at 3.02 Å) and 3 Ba (2 at 3.84 and 1 at 3.95 Å)"}, "lowest_mixture_of_other_formulas": [{"formula": "Ba2Ag5Al5", "space_group": "Amm2", "share_of_atoms": 0.667, "formation_energy_eV_per_atom": -0.306, "structure_is_from": "the Materials Project"}, {"formula": "Al", "share_of_atoms": 0.222}, {"formula": "AgAl", "space_group": "Pmmn", "share_of_atoms": 0.111, "formation_energy_eV_per_atom": -0.043, "structure_is_from": "Alexandria"}], "energy_above_that_mixture_meV_per_atom": 14}, "notes_on_the_results": {"notes": ["The relaxed crystal is itself among the listed phases, one from Alexandria.", "No lower state came from starting with parallel spins."]}, "run_times": {"relaxation_and_ground_state": ["The learned potential PET-MAD, first guess at the structure, which DFT may not use (18 atoms): 12 s on 4 vCPUs (AMD EPYC).", "r²SCAN single point, 2 runs (18 atoms): 17 s (96 k-points, light settings) and 27 s (24 k-points, spin-polarised) on 4 vCPUs (AMD EPYC).", "r²SCAN single point, 3 runs (18 atoms): from 9 s (96 k-points, spin-polarised, light settings) to 15 s (288 k-points) on 16 vCPUs, summing to 35 s.", "r²SCAN relaxation (18 atoms, 96 k-points, 5 steps): 19 s on 16 vCPUs (AMD EPYC).", "r²SCAN single point with band energies (18 atoms, 108 k-points, bands at 130 k-points): 18 s on 16 vCPUs (AMD EPYC).", "Together these used 23 vCPU-minutes."]}}